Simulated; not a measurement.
{"formula": "Ti2Ru", "space_group": "Cmcm", "property": "optical response and colour of a metal", "method": {"name": "r²SCAN", "program": "dft", "known_error": "In our tests on 21 metals, its reflectance near 633 nm missed the measured one by 4 percentage points in the median, but by 19 to 28 in copper, TiN and AuAl₂, and in an earlier test by 38 in VN."}, "notes": ["The spectrum is that of independent particles, without local fields or spin–orbit coupling. The free electrons' damping isn't calculated, but taken as 0.1 eV. The transitions between bands are smeared by 0.1 eV, and their lifetimes, which would smooth peaks and dips, are left out.", "A reflectance is a flat surface's at normal incidence, and the colour is that of its mirror reflection in daylight. They and ε are means over polarisations. The film is free-standing and has that mean ε, and the sunlight is AM1.5G. The sphere is far smaller than the wavelength, and a value for a range is a mean over photon energy.", "The lowest plasmon is taken as the first energy at which ε₁ rises through zero with an ε₂ under 2, or under 5 if that zero is sharp. The strongest peak of energy loss can lie far higher. Over 8 eV ε₁ often grazes zero, so the plasmon can be many eV wide, and another zero could have counted. Its energy hasn't been tested against measurement."], "values": {"unscreened_plasma_energy_of_free_electrons_eV": 3.99, "least_unscreened_plasma_energy_over_polarisations_eV": 3.58, "polarisation_of_plasmon_and_onset": "along a", "lowest_plasmon_eV": 10.14, "interband_onset_eV": null, "reflectance_percent": {"450 nm": 57, "550 nm": 57, "633 nm": 56, "650 nm": 55}, "permittivity_at_633_nm": {"ε1": 11, "ε2": 29}, "interband_ε2": {"0.5 eV": 59, "0.75 eV": 38, "1 eV": 26, "1.25 eV": 30, "1.5 eV": 32, "2 eV": 29, "3 eV": 23, "5 eV": 13}, "colour_CIELAB": {"L*": 80, "a*": -1, "b*": -1, "C*": 1}, "sunlight_absorbed_by_an_opaque_piece_percent": 42, "daylight_through_a_10_nm_film_percent": 14, "width_of_hyperbolic_range_eV": 0.0, "absorption_of_a_small_sphere_in_water_um2_per_um3": {"400 to 700 nm": 8.9, "700 to 1350 nm": 3.8}, "mean_interband_ε2_from_800_to_2500_nm": 35}, "structure": {"cell": {"a": 3.091, "b": 13.306, "c": 4.43}, "sites": [["Ti", "4c", 0, 0.08, 0.25], ["Ti", "4c", 0, 0.7637, 0.25], ["Ru", "4c", 0, 0.4191, 0.25]], "relaxed_in": "r²SCAN", "starting_structure": "a calculated one from the Open Quantum Materials Database"}, "ground_state": {"method": "r²SCAN", "program": "dft", "energy_above_hull_meV_per_atom": 1, "magnetic_order": "none"}, "notes_on_the_results": {"notes": ["The free electrons' plasma energy is 3.99 eV (4.4 along a, 3.6 along b and 3.9 along c). The plasmon is given for light polarised along a, where the crystal conducts best. That polarisation's ε₁ first rises through zero at 0.83 eV, but with an ε₂ of 33 that is too damped to count as a plasmon. The lowest zero that is sharp, or has little loss, is the plasmon at 10.14 eV.", "For light polarised along a, the ε₂ of the transitions between bands is already over 1 at 0.3 eV, the lowest energy that is looked at, so no onset is given. A clear window, in which it stays under 1 just above the plasmon, is looked for only where the plasmon lies under 5 eV.", "The absorption of a small sphere of it in water has no strong, clear peak between 0.5 and 5 eV, but rises to 35 μm² per μm³ by 5 eV. The sphere's plasmon needs ε₁ near −3.5 and a small ε₂.", "From 2.56 eV to 3.78 eV, ε₁ is negative for one polarisation and positive for another, and that is the widest of several such stretches. But to count as hyperbolic it has to be larger in size than ε₂ in both, and no such range is 0.05 eV wide. Within that stretch it comes nearest at 3.13 eV, where ε is −3.5 + 20i along a, 3.6 + 21i along b and 0.28 + 26i along c."]}, "run_times": {"this_property": ["r²SCAN single point with independent-particle optics (6 atoms, 750 k-points, 101 bands, k·p interpolation between the k-points): 70 s on 4 vCPUs (AMD EPYC)."]}}